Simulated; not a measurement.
{"formula": "HgZn2Te3", "space_group": "Cc", "property": "point defect", "of": {"defect": "interstitial Te"}, "method": {"name": "r²SCAN+rVV10 supercell at one k-point, searched from several starting structures in PBEsol, corrected for its size, and set against HSE06's band edges", "program": "VASP 6.6.1, with our DFT code for the band edges and the permittivity, and pydefect 0.10.1 for the correction"}, "notes": ["Charges from +2 to −2 were calculated, in a supercell of 48 atoms whose images lie 11.6 Å apart. There, at one mean-value k-point, away from Γ, VASP relaxed 16 defect structures with PBEsol, and then, with r²SCAN+rVV10, the best at each charge that the defect held. A relaxation stops, often at its first step in the second functional, once it is predicted to gain under 4 meV more in the first or 8 meV in the second, and that gain is counted. One that runs out of steps may have up to 50 meV left. The size correction (after Kumagai and Oba) uses a static permittivity of 13.3 to 13.6 by axis.", "The remaining notes are on the crystal's structure and ground state.", "Without spin–orbit coupling, a narrow gap in r²SCAN+rVV10 of a compound of Sb, Te, Hg or Tl can be too wide as well as too narrow.", "With spin–orbit coupling a gap in r²SCAN+rVV10 is usually too narrow, so it needn't be nearer the real one than the gap without."], "caution": "Some of these results are doubtful; see the notes after them.", "values": {"host_band_gap_eV": 1.44, "stable_charges": [2, 1, 0], "transition_levels": [{"charges": "+2/+1", "above_valence_band_eV": 0.11, "below_conduction_band_eV": 1.33}, {"charges": "+1/0", "above_valence_band_eV": 0.28, "below_conduction_band_eV": 1.16}], "formation_energy_with_fermi_level_at_valence_band_top_eV": {"+2": 2.04, "+1": 2.15, "0": 2.43, "-1": 4.25, "-2": 5.78}, "formation_energy_with_fermi_level_in_mid_gap_eV": 2.43, "growth_for_these_energies": {"favours_the_defect": "most", "chemical_potentials_from_elements_at_0_K_eV": {"Te": 0.0}, "in_equilibrium_with": ["elemental Te"]}, "opposite_growth": {"chemical_potentials_from_elements_at_0_K_eV": {"Te": -0.32}, "in_equilibrium_with": ["elemental Hg", "solid HgTe from the Materials Project"], "adds_to_formation_energy_eV": 0.32}, "unpaired_electrons": {"+2": 0, "+1": 1, "0": 0}, "capture_of_a_carrier": {"charge_before": 1, "captures": "electron", "zero_phonon_line_eV": 1.16, "relaxation_energy_eV": 0.24, "mean_phonon_energy_meV": 13, "huang_rhys_factor": 18.4, "classical_barrier_to_nonradiative_capture_eV": 0.88, "emission_peak_if_radiative_eV": 0.92, "emission_width_at_300_K_eV": 0.27}}, "structure": {"cell": {"a": 7.609, "b": 13.22, "c": 7.603, "beta": 109.23}, "sites": [["Hg", "4a", 0, 0.0868, 0], ["Zn", "4a", 0.0021, 0.2538, 0.5027], ["Zn", "4a", 0.0018, 0.417, 0.0013], ["Te", "4a", 0.1088, 0.418, 0.3689], ["Te", "4a", 0.1344, 0.2604, 0.871], ["Te", "4a", 0.1372, 0.0925, 0.3911]], "relaxed_in": "r²SCAN+rVV10", "starting_structure": "a calculated one from the Alexandria database"}, "ground_state": {"method": "r²SCAN+rVV10", "program": "our DFT code", "energy_above_hull_meV_per_atom": 4, "magnetic_order": "none"}, "notes_on_the_results": {"notes": ["Aligned by the mean electrostatic potential, HSE06's valence-band top lies 0.23 eV below r²SCAN+rVV10's, and its conduction-band bottom 0.24 eV above r²SCAN+rVV10's, whose gap is 0.97 eV with the supercell's settings. These values leave out spin–orbit coupling, which narrows the ground state's gap by 0.26 eV. Unless it is said below, a deep level stays put while those edges move, so its depth changes by that edge's shift.", "No negative state was found to be stable in the gap (though the crossing (0/−1) lies only 0.38 eV inside the conduction band).", "At a charge of 0, it has 2 Zn at 2.56 to 2.61 Å and 1 Te at 2.69 Å, and one Te atom has moved 1.5 Å away from it. At a charge of +1, with one unpaired electron and 53% of the atoms' spin on two Te, it has 1 Te at 2.68 Å, 1 Zn at 2.81 Å and 1 Hg at 2.83 Å, and one Te atom has moved 1.1 Å away from it. At a charge of +2, it has 3 Te at 2.74 to 3.08 Å, 2 Hg at 3.03 to 3.07 Å and 1 Zn at 3.14 Å, and 2 Hg atoms have moved 0.7 to 0.8 Å away from it.", "At a charge of −2 it or the atoms near it can rearrange, but the best such structure that was found misses being stable by 0.48 eV where it comes nearest: it has 2 Zn at 2.55 to 2.61 Å and 1 Hg at 2.70 Å, and 3 Te atoms have moved 0.7 to 0.8 Å away from it.", "These energies put the crystal 4 meV per atom above its competing phases of other formulas, which is within the functional's error, so it is taken as level with them, which narrows the chemical potentials' range or fixes them.", "At a charge of +1 the defect can capture an electron from the conduction-band bottom, which frees 1.16 eV. The atoms then move, by 5.6 amu^½ Å in mass-weighted distance, and give 0.24 eV to phonons, so the emission peaks at 0.92 eV. Of that relaxation, 0.06 eV is the correction for the cell's size, mostly for the ions' polarisation beyond it. The motion and its forces are only those within the cell. By the forces that set off that motion, the phonons' mean energy is 13 meV, and so the Huang–Rhys factor is 18. That makes the band 0.13 eV wide at half its height in the cold, and 0.27 eV at 300 K. The two states' parabolas cross 0.88 eV up, which is the classical barrier to capture without light. Any error in HSE06's gap passes into these energies. Stiff modes rule the phonons' mean energy, so the Huang–Rhys factor is a lower bound. In our tests in GaN, this method's emission peaks were 0.15 to 0.9 eV too low.", "That near the valence-band top, and at so high a charge, (+2/+1) may not lie in the gap at all, given the error of the correction for the cell's size.", "The level (+2/+1) lies inside r²SCAN's own valence band, and would leave the gap if it moved with that edge to HSE06's. The charge +1 is stable by only 0.08 eV, which is within this method's error, so it may not be stable at all. Each charge's spin was chosen at a k-point that splits degenerate levels, and in PBEsol unless another came close there, so a higher one may be the true one. Only its likeliest places were calculated, so a lower one may have been missed. Only the nearest neighbours are listed, so longer bonds may be left out."], "on_the_method": {"known_error": "This sort of defect wasn't checked systematically, but donors' levels deeper than 0.1 eV were 0.4 eV from measured ones on average, and anion vacancies' 0.6 eV; formation energies were 0.5 eV off for Schottky and Frenkel pairs, nearly all in halides, and a like calculation of neutral oxygen vacancies was 0.8 eV off."}}, "run_times": {"this_property": ["Our DFT code, r²SCAN single point, 2 runs (12 atoms): 9 s (3×3×3 k-mesh) and 48 s (5×5×5 k-mesh) on 4 vCPUs.", "Our DFT code, r²SCAN single point with band energies (12 atoms, 4×4×4 k-mesh, bands at 94 k-points): 43 s on 4 vCPUs (Intel Xeon 6975P-C).", "Our DFT code, r²SCAN single point with band energies (12 atoms, 4×4×4 k-mesh, bands at 5 k-points): 3 s on one H100 GPU.", "Our DFT code, HSE06 single point (12 atoms, 36 k-points): 3.5 min on 16 vCPUs (Intel Xeon).", "Our DFT code, r²SCAN single point with band energies (12 atoms, 4×4×4 k-mesh, bands at 4 k-points): 14 s on 4 vCPUs (AMD EPYC 9R45).", "Our DFT code, r²SCAN DFPT Γ-point phonons, permittivity and Born charges with their ground state (12 atoms, 4×4×4 k-mesh, further k-points of its own for the field's response): 18 min on 4 vCPUs (Intel Xeon 6975P-C).", "pydefect, finite-size charge corrections, 16 runs: 2 to 3 s each on 4 vCPUs (AMD EPYC), summing to 35 s.", "Its runs, timed or not, include those on the perfect crystal, and any on an element, but not those behind its hull of competing phases."]}}